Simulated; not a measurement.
{"material": "amorphous Ge₂₈Se₃₉S₃₃", "nominal_atomic_percent": {"Ge": 28.0, "S": 33.0, "Se": 39.0}, "how_its_cells_were_made": "A learned potential (a NEP) cooled 6 melts of about 100 atoms (starting temperature 1200 K) at 0.7 K/ps, under 0.3 GPa, and another, PET-MAD, annealed them. VASP, in r²SCAN+rVV10 without spin, then relaxed each glass's atoms and volume at 0 K. The melts were cooled under a load, which was chosen to bring six trial glasses near their measured densities. So fast a quench leaves more disorder than a real glass has, and the composition may really crystallise or unmix.", "cell": "Number 3 of 6. One cell's values scatter about the glass's.", "atoms_in_the_cell": {"Ge": 28, "S": 33, "Se": 39}, "structure": {"method": "A learned potential's quench, last relaxed in r²SCAN+rVV10 by our DFT code.", "cubic_cell_side_angstrom": 14.633, "positions_angstrom": {"Ge": [[6.78, 2.09, 1.73], [2.72, 9.08, 0.09], [13.45, 4.06, 1.46], [9.11, 10.07, 12.54], [10.43, 7.29, 5.17], [6.78, 13.11, 7.74], [4.79, 6.45, 9.03], [13.15, 8.51, 7.31], [10.28, 3.76, 8.8], [14.18, 2.92, 13.37], [5.63, 13.73, 2.54], [8.45, 10.07, 6.15], [14.02, 1.62, 3.98], [3.72, 8.46, 11.56], [2.92, 11.51, 2.8], [4.86, 5.07, 5.79], [14.34, 7.45, 0.9], [7.79, 11.94, 10.73], [14.53, 12.86, 4.03], [14.6, 14.59, 6.94], [8.62, 0.84, 9.73], [12.5, 8.2, 13.48], [5.37, 11.36, 5.1], [13.4, 11.48, 6.95], [1.63, 3.04, 6.49], [7.36, 4.18, 10.16], [7.85, 5.23, 3.58], [13.46, 4.92, 8.24]], "S": [[14.18, 6.72, 13.44], [0.34, 4.87, 6.57], [14.12, 14.51, 2.59], [12.25, 3.69, 14.22], [5.91, 12.28, 9.64], [3.21, 3.04, 12.87], [6.47, 3.92, 4.75], [13.73, 0.72, 13.11], [9.92, 5.22, 4.49], [11.79, 10.22, 7.85], [13.64, 13.19, 8.37], [8.2, 3.99, 8.08], [3.68, 1.21, 12.04], [2.19, 6.95, 10.94], [1.74, 7.84, 1.68], [6.67, 0.77, 3.55], [13.38, 6.09, 2.38], [12.48, 2.99, 3.16], [5.93, 6.49, 7.15], [3.36, 10.52, 4.74], [13.11, 9.32, 0.68], [6.28, 9.64, 6.13], [13.04, 1.16, 5.92], [9.32, 13.57, 10.65], [0.54, 14.55, 11.9], [12.66, 7.44, 5.41], [7.41, 11.47, 12.89], [5.07, 13.19, 6.34], [1.34, 13.41, 5.63], [4.11, 7.72, 13.64], [6.54, 11.82, 3.26], [11.58, 4.48, 7.13], [12.63, 12.17, 4.97]], "Se": [[8.96, 9.95, 10.17], [5.66, 8.31, 10.24], [0.93, 3.38, 0.64], [3.01, 10.72, 11.72], [4.82, 3.86, 14.09], [10.58, 6.84, 13.82], [4.54, 2.77, 1.53], [7.7, 2.2, 11.43], [7.19, 0.78, 7.84], [0.46, 9.82, 6.85], [9.87, 8.47, 3.2], [3.45, 6.34, 4.38], [6.88, 7.33, 3.01], [4.27, 10.52, 1.11], [5.78, 13.87, 0.18], [5.04, 4.46, 10.3], [1.39, 1.37, 8.17], [1.25, 10.19, 13.2], [0.61, 11.11, 2.62], [13.4, 3.27, 9.96], [10.61, 4.88, 10.88], [10.78, 1.45, 8.99], [11.19, 11.2, 12.93], [13.45, 7.1, 9.2], [4.81, 6.35, 2.46], [0.56, 3.84, 11.41], [12.35, 9.63, 11.61], [8.39, 3.83, 1.72], [9.65, 10.57, 4.18], [1.61, 2.41, 4.21], [8.9, 12.15, 7.19], [3.91, 3.31, 7.05], [2.43, 14.35, 13.06], [3.3, 13.84, 2.88], [8.76, 8.35, 14.1], [8.52, 6.0, 11.08], [9.23, 8.0, 7.07], [2.46, 6.83, 8.76], [7.61, 0.68, 0.01]]}}, "density": {"method": "The volume that VASP's r²SCAN+rVV10 gave after the learned potential's quench.", "known_error": "It was about 4% under the measured density in 32 chalcogenide glasses and films.", "g_per_cm3": 3.27}, "thermal_conductivity": {"method": "Calculated by the harmonic theory of Allen and Feldman, in r²SCAN+rVV10 without spin, by our plane-wave PAW DFT code. That relaxed the cell's atoms again at its volume, to 0.003 eV/Å, and found its force constants by perturbation theory, at 300 eV and Γ. They were interpolated to 4×4×4 wavevectors, with the long-ranged forces of the Born charges. A mode's diffusivity sums its couplings to the others by the heat flux, and we gave that sum's delta function a Gaussian's standard deviation of 0.51 meV, which is four spacings of the lower half of the modes. The modes have Bose–Einstein statistics, and the structure is frozen at every temperature. Anharmonicity, the long free paths of sound waves, any electrons' heat and a film's interfaces are left out.", "known_error": "It usually reads low, and it failed its check on changes. For about 35 chalcogenide glasses and films at room temperature, it gave a median of about 0.75 of the measured value, and 0.6 to 1.15 for eight in ten. Most bulk selenides read about 0.7, as did Ge₂Sb₂Te₅, the best-measured film, while one laboratory's films and two Te-rich glasses mostly read high. It followed the changes among bulk Ge–Ga–Se glasses, but among like tellurides it did worse than assuming none. Other temperatures are unchecked, and many such glasses soften or crystallise below 600 K.", "at_300_k_w_per_m_k": 0.137, "along_x_y_and_z_at_300_k_w_per_m_k": [0.118, 0.178, 0.114], "by_temperature_w_per_m_k": {"100 K": 0.116, "150 K": 0.127, "200 K": 0.132, "250 K": 0.135, "300 K": 0.137, "400 K": 0.139, "500 K": 0.14, "600 K": 0.14}}, "dielectric_response": {"method": "Perturbation theory in r²SCAN+rVV10 by our DFT code, on one shifted k-point, with the ions' part from the harmonic modes at Γ. One soft mode can dominate that part in a cell.", "known_error": "These weren't checked against measurements, and defect levels in a quenched cell's gap can inflate them. In 99 chalcogenide cells the electronic constant was a median 6% above that of a method in VASP, and the static one 9%.", "electronic_dielectric_constant": 4.68, "static_dielectric_constant": 6.13, "mean_born_charges_e": {"Ge": 2.4, "S": -1.21, "Se": -0.7}}, "run_times": ["r²SCAN+rVV10 relaxation, perturbation theory with a field and Allen–Feldman sums in our DFT code (100 atoms): 809 s on 16 vCPUs (AMD EPYC)."]}